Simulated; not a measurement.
{"formula": "Ba3WN4", "space_group": "Pbca", "property": "orbital make-up of the electronic states", "method": {"name": "r²SCAN, with Löwdin's projections of the states", "program": "our DFT code", "known_error": "In our tests on 61 crystals, our DFT code and VASP agreed within 0.05 eV on a centre and 1 point on a share nine times in ten, but another choice of orbitals often changes a share by 10 to 60% of itself, and typically moves a centre by 0.1 eV, or by 0.3 for an early metal's d and 0.7 for a metal's p."}, "notes": ["Our DFT code projects the states on free atoms' orbitals, made orthogonal by Löwdin's method, and our own script averages over energy, so counts and shares are approximate.", "A shell's centre is the mean energy of the middle 80% of its filled states, over all its element's atoms, and its marks are the means around their 10% and 90% points. Its count includes its share of the bonds, so a formally empty shell has one too.", "What a shell has below the lowest energy that is counted, as in the 2s bands of N, O and F, is left out, so its count can be short.", "Energies are from the valence-band top, and states are counted down to −12 eV, or −17 for Ba 5p. A shell may have gaps between its marks, so its centre is a mean and needn't be a level. Weight in a distant band can pull a mark far out, and the centre too.", "The shares of the highest filled and the lowest empty state are means over any states that are degenerate with them. Those within 0.3 eV can differ, since a flatter band nearby can outweigh that state.", "The rest of the states lies in shells that aren't named, such as most elements' outer s, or in no orbital, as between the atoms. Most metals' empty p shells aren't projected on, so their neighbours' counts and shares take in part of that weight.", "The empty d shell of Ba is projected on for the shares, and not for the counts.", "The d shell of Ba is wide enough to take in part of the neighbours' states, so its weight in the filled states can be too high.", "These states are calculated without spin–orbit coupling, which would split Ba 5p and W 5d.", "The remaining notes are on the crystal's structure and ground state.", "The gap in r²SCAN is typically 20 to 30% too narrow, by our tests."], "values": {"filled_shells": {"Ba 5p": {"electrons_per_atom": 6.0, "centre_eV": -11.86, "lower_mark_eV": -13.4, "upper_mark_eV": -10.8}, "W 5d": {"electrons_per_atom": 3.9, "centre_eV": -2.79, "lower_mark_eV": -6.5, "upper_mark_eV": -2.4}, "N 2p": {"electrons_per_atom": 4.4, "centre_eV": -1.47, "lower_mark_eV": -2.9, "upper_mark_eV": -0.2}}, "shares_within_0.3_eV_of_the_valence_band_top_percent": {"N 2p": 85, "Ba 5d": 10, "the rest": 4}, "shares_within_0.3_eV_of_the_conduction_band_bottom_percent": {"Ba 5d": 66, "W 5d": 13, "N 2p": 7, "the rest": 14}, "shares_of_the_highest_filled_state_percent": {"N 2p": 83, "Ba 5d": 11, "the rest": 5}, "shares_of_the_lowest_empty_state_percent": {"Ba 5d": 69, "W 5d": 13, "N 2p": 6, "the rest": 12}}, "structure": {"cell": {"a": 10.433, "b": 12.2, "c": 10.902}, "sites": [["Ba", "8c", 0.0319, 0.1051, 0.1249], ["Ba", "8c", 0.1251, 0.6432, 0.0294], ["Ba", "8c", 0.1994, 0.1196, 0.7216], ["W", "8c", 0.1982, 0.1142, 0.4038], ["N", "8c", 0.0731, 0.0161, 0.3472], ["N", "8c", 0.1207, 0.2192, 0.5034], ["N", "8c", 0.1894, 0.5368, 0.506], ["N", "8c", 0.2111, 0.6779, 0.2727]], "relaxed_in": "r²SCAN", "starting_structure": "a calculated one from the Materials Project"}, "ground_state": {"method": "r²SCAN", "program": "our DFT code", "energy_above_hull_meV_per_atom": 0, "magnetic_order": "none"}, "notes_on_the_results": {"notes": ["The highest energy at which Ba 5p holds most of the states is −10.65 eV, and the next band begins 7.40 eV above that."]}, "run_times": {"this_property": ["Our DFT code, r²SCAN single point with density of states, 2 runs (64 atoms, 3×3×3 k-mesh, 150-point k-mesh for the density of states): 6.1 to 6.6 min each on 16 vCPUs (AMD EPYC).", "Of these, the runs added for the analysis of the shells (methods run: r²SCAN) used 98 vCPU-minutes.", "Of these, the runs added for the analysis of the band edges (methods run: r²SCAN) used 1.8 vCPU-hours.", "A calculation may also rest on runs that weren't added for it."]}}